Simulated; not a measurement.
{"formula": "SrMg2Ag3", "space_group": "Cmcm", "property": "relaxed structure and formation energy", "method": {"name": "r²SCAN", "program": "dft", "known_error": "On alloys and other crystals with few anions or none in our tests, it missed measured formation enthalpies by 0.05 eV per atom and volumes by 1.5% on average. Its competing phases and elements may have used any of our builds. Put on one zero, their energies agreed within 0.13 meV per atom in nine of ten, but about one magnetic run in fifty ended in another state."}, "notes": ["The hull is built from a list of measured and predicted phases of these elements, in the same method. Most of those were relaxed by a learned potential and then loosely by DFT, which in a few left the potential's cell as it was.", "In our tests the cohesive energies of 22 transition metals missed by 0.4 eV per atom on average, and a compound carries its elements' errors in proportion.", "The states at the Fermi level are averaged over about 0.1 eV.", "A label such as Ag1 counts that element's sites, in the structure's order.", "The formation energy is relative to fcc Sr (ferromagnetic in r²SCAN, unlike the real metal; the moments lower that metal by about 8 meV per Sr atom), hcp Mg and fcc Ag.", "Our list of phases has no other structure of this formula, so none was compared."], "values": {"formation_energy_eV_per_atom": -0.182, "energy_above_hull_meV_per_atom": 55, "cohesive_energy_eV_per_atom": 2.49, "band_gap_eV": 0.0, "states_at_fermi_level_per_eV_per_atom": 0.43, "unenhanced_sommerfeld_coefficient_mJ_per_K2_per_mol_of_atoms": 1.01, "density_g_per_cm3": 5.3, "volume_Å3_per_atom": 24.02, "magnetic_order": "none", "dimensions_of_bonding": 3, "is_polar": false, "nearest_neighbours_Å": {"Mg–Ag": 2.76, "Ag–Ag": 2.78, "Sr–Ag": 3.34}, "neighbours": {"Sr": "9 Ag at 3.34 to 3.61 Å and 8 Mg (4 at 3.86 and 4 at 3.90 Å)", "Mg": "6 Ag (2 at 2.76, 2 at 2.83 and 2 at 2.87 Å), 2 Mg at 2.89 Å and 4 Sr (2 at 3.86 and 2 at 3.90 Å) [distorted icosahedron]", "Ag1": "4 Ag (2 at 2.78 and 2 at 3.13 Å), 4 Mg at 2.83 Å and 3 Sr (1 at 3.34 and 2 at 3.61 Å)", "Ag2": "4 Mg (2 at 2.76 and 2 at 2.87 Å), 3 Ag (1 at 2.78 and 2 at 3.19 Å) and 3 Sr (1 at 3.42 and 2 at 3.57 Å)"}, "lowest_mixture_of_other_formulas": [{"formula": "MgAg", "space_group": "Pm-3m", "share_of_atoms": 0.667, "formation_energy_eV_per_atom": -0.211, "structure_is_from": "the Materials Project"}, {"formula": "SrAg", "space_group": "Pnma", "share_of_atoms": 0.333, "formation_energy_eV_per_atom": -0.289, "structure_is_from": "the Materials Project"}], "energy_above_that_mixture_meV_per_atom": 55}, "structure": {"cell": {"a": 10.851, "b": 9.179, "c": 5.788}, "sites": [["Sr", "4c", 0, 0.201, 0.25], ["Mg", "8e", 0.2822, 0, 0], ["Ag", "4c", 0, 0.5647, 0.25], ["Ag", "8g", 0.1904, 0.768, 0.25]], "relaxed_in": "r²SCAN", "before_relaxation": {"source": "a calculated one from the Alexandria database", "space_group": "Cmcm", "cell": {"a": 11.056, "b": 9.003, "c": 5.889}, "sites": [["Sr", "4c", 0, 0.1894, 0.25], ["Mg", "8e", 0.2864, 0, 0], ["Ag", "4c", 0, 0.5581, 0.25], ["Ag", "8g", 0.1802, 0.7766, 0.25]]}}, "notes_on_the_results": {"notes": ["DFT reaches this structure both by itself and after a learned potential has taken the relaxation's first steps. No distortion of lower symmetry was looked for, except any that an order of spins or orbitals brings, so the crystal may be unstable against one.", "No lower state came from starting with parallel spins."]}, "run_times": {"relaxation_and_ground_state": ["The learned potential PET-MAD, first guess at the structure, which DFT may not use (12 atoms): 13 s on 4 vCPUs (Intel Xeon).", "r²SCAN single point, 5 runs (12 atoms): from 13 s (120 k-points, light settings) to 39 s (120 k-points, spin-polarised, light settings) on 4 vCPUs (Intel Xeon), summing to 2.1 min.", "r²SCAN single point (12 atoms, 336 k-points): 6 s on 16 vCPUs (AMD EPYC).", "r²SCAN relaxation (12 atoms, 128 k-points, 5 steps): 15 s on 16 vCPUs (Intel Xeon).", "r²SCAN relaxation (12 atoms, 54 k-points, 7 steps): 39 s on 4 vCPUs (Intel Xeon).", "r²SCAN single point with band energies (12 atoms, 180 k-points, bands at 150 k-points): 17 s on 16 vCPUs (Intel Xeon).", "Together these used 22 vCPU-minutes."]}}